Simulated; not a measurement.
{"series": "NH₃ splitting across the bonds of amorphous Zn₂SiO₄", "what_changes": "the bond", "about": "These values are gathered from the members' own records, and the series may have further members that aren't given here. A pair of members is compared in the methods that have both. The methods disagree on it if two put it in opposite orders, each by more than any stated margin, and it's otherwise too close to tell if one is within that margin. Signs are counted likewise. A percentage is null where the mean size is within the margin. Agreement between methods doesn't show that they're right.", "quantities": [{"quantity": "the lowest top over the free gas, in eV", "methods_and_checks": ["Plane-wave PAW DFT in VASP 6.6.1, at Γ, in periodic amorphous cells with no surface, which a learned potential quenched or annealed and DFT relaxed. The learned potential PET-MAD searched the bonds, and r²SCAN+rVV10 repeated a few. The other methods are single points at its structures. A molecule H–Y splits across a bond M–X, to give M–Y and X–H. It reacts, with no second one to help it, and energies have no zero-point term. A top is a path's highest saddle, and its barrier counts from the lowest minimum found before it, inside the film. A lowest value is among the few bonds that DFT repeated, and a typical one is a mean over about three near the potential's median. Energies over the free gas include the strain of making room in a cell of fixed volume, which a surface would spare, and which can outweigh the bonds' own energies in a dense film or for a large molecule. At a metal, Y usually ends among several cations, of which M is only one and needn't be the nearest, so a film's different bonds can give much the same products. In a silicate X may have no second Si, so that the reaction there cuts no bridge between two Si. These reactions missed our thin check against measurements: the lowest energies of reaction were about 1.1 eV (530%) too low, the measured ones lay between our lowest and typical ones, and one of three orders was wrong. In small molecules all four functionals put such tops about 0.2 eV (15%) under CCSD(T)'s, so their agreement doesn't bound the error. A typical value is also unsure by about 0.2 eV (11 to 27%), from the choice of bonds. In films with a metal, a harder search moved values by up to 0.4 eV (about half their size), and a large molecule's typical ones by far more."], "members": [{"member": "Si–O", "note": "With the gas taken from the path's start, the film relaxes to a form 0.23 eV over its first, so energies over the bare film may be too high by as much, and the barrier off by as much.", "r²SCAN+rVV10": 0.23, "r²SCAN": 0.57, "rev-vdW-DF2": 0.46, "PBE0-D3(BJ)": 0.23}, {"member": "Zn–O", "r²SCAN+rVV10": -0.53, "r²SCAN": -0.21, "rev-vdW-DF2": -0.38, "PBE0-D3(BJ)": -0.44}], "agreement": {"margin": 0.1, "all methods": {"on_each_member's_sign": {"agree": 2, "disagree": 0}, "on_each_pair's_order": {"agree": 1, "disagree": 0}}, "r²SCAN against r²SCAN+rVV10": {"on_each_member's_sign": {"agree": 2, "disagree": 0}, "on_each_pair's_order": {"agree": 1, "disagree": 0}, "mean_difference": 0.33, "mean_absolute_difference_as_percent_of_the_mean_size": 86.8, "mean_absolute_difference_in_changes_between_members_as_percent_of_their_mean_size": 2.6}, "rev-vdW-DF2 against r²SCAN+rVV10": {"on_each_member's_sign": {"agree": 2, "disagree": 0}, "on_each_pair's_order": {"agree": 1, "disagree": 0}, "mean_difference": 0.19, "mean_absolute_difference_as_percent_of_the_mean_size": 50.0, "mean_absolute_difference_in_changes_between_members_as_percent_of_their_mean_size": 10.5}, "PBE0-D3(BJ) against r²SCAN+rVV10": {"on_each_member's_sign": {"agree": 2, "disagree": 0}, "on_each_pair's_order": {"agree": 1, "disagree": 0}, "mean_difference": 0.045, "mean_absolute_difference_as_percent_of_the_mean_size": 11.8, "mean_absolute_difference_in_changes_between_members_as_percent_of_their_mean_size": 11.8}}}, {"quantity": "the barrier at the bond with the lowest top, in eV", "methods_and_checks": ["Plane-wave PAW DFT in VASP 6.6.1, at Γ, in periodic amorphous cells with no surface, which a learned potential quenched or annealed and DFT relaxed. The learned potential PET-MAD searched the bonds, and r²SCAN+rVV10 repeated a few. The other methods are single points at its structures. A molecule H–Y splits across a bond M–X, to give M–Y and X–H. It reacts, with no second one to help it, and energies have no zero-point term. A top is a path's highest saddle, and its barrier counts from the lowest minimum found before it, inside the film. A lowest value is among the few bonds that DFT repeated, and a typical one is a mean over about three near the potential's median. Energies over the free gas include the strain of making room in a cell of fixed volume, which a surface would spare, and which can outweigh the bonds' own energies in a dense film or for a large molecule. At a metal, Y usually ends among several cations, of which M is only one and needn't be the nearest, so a film's different bonds can give much the same products. In a silicate X may have no second Si, so that the reaction there cuts no bridge between two Si. These reactions missed our thin check against measurements: the lowest energies of reaction were about 1.1 eV (530%) too low, the measured ones lay between our lowest and typical ones, and one of three orders was wrong. In small molecules all four functionals put such tops about 0.2 eV (15%) under CCSD(T)'s, so their agreement doesn't bound the error. A typical value is also unsure by about 0.2 eV (11 to 27%), from the choice of bonds. In films with a metal, a harder search moved values by up to 0.4 eV (about half their size), and a large molecule's typical ones by far more."], "members": [{"member": "Si–O", "note": "With the gas taken from the path's start, the film relaxes to a form 0.23 eV over its first, so energies over the bare film may be too high by as much, and the barrier off by as much.", "r²SCAN+rVV10": 1.11, "r²SCAN": 1.11, "rev-vdW-DF2": 1.06, "PBE0-D3(BJ)": 1.08}, {"member": "Zn–O", "r²SCAN+rVV10": 1.39, "r²SCAN": 1.4, "rev-vdW-DF2": 1.35, "PBE0-D3(BJ)": 1.44}], "agreement": {"margin": 0.1, "all methods": {"on_each_member's_sign": {"agree": 2, "disagree": 0}, "on_each_pair's_order": {"agree": 1, "disagree": 0}}, "r²SCAN against r²SCAN+rVV10": {"on_each_member's_sign": {"agree": 2, "disagree": 0}, "on_each_pair's_order": {"agree": 1, "disagree": 0}, "mean_difference": 0.005, "mean_absolute_difference_as_percent_of_the_mean_size": 0.4, "mean_absolute_difference_in_changes_between_members_as_percent_of_their_mean_size": 3.6}, "rev-vdW-DF2 against r²SCAN+rVV10": {"on_each_member's_sign": {"agree": 2, "disagree": 0}, "on_each_pair's_order": {"agree": 1, "disagree": 0}, "mean_difference": -0.045, "mean_absolute_difference_as_percent_of_the_mean_size": 3.6, "mean_absolute_difference_in_changes_between_members_as_percent_of_their_mean_size": 3.6}, "PBE0-D3(BJ) against r²SCAN+rVV10": {"on_each_member's_sign": {"agree": 2, "disagree": 0}, "on_each_pair's_order": {"agree": 1, "disagree": 0}, "mean_difference": 0.01, "mean_absolute_difference_as_percent_of_the_mean_size": 3.2, "mean_absolute_difference_in_changes_between_members_as_percent_of_their_mean_size": 28.6}}}, {"quantity": "the lowest energy of reaction, in eV", "methods_and_checks": ["Plane-wave PAW DFT in VASP 6.6.1, at Γ, in periodic amorphous cells with no surface, which a learned potential quenched or annealed and DFT relaxed. The learned potential PET-MAD searched the bonds, and r²SCAN+rVV10 repeated a few. The other methods are single points at its structures. A molecule H–Y splits across a bond M–X, to give M–Y and X–H. It reacts, with no second one to help it, and energies have no zero-point term. A top is a path's highest saddle, and its barrier counts from the lowest minimum found before it, inside the film. A lowest value is among the few bonds that DFT repeated, and a typical one is a mean over about three near the potential's median. Energies over the free gas include the strain of making room in a cell of fixed volume, which a surface would spare, and which can outweigh the bonds' own energies in a dense film or for a large molecule. At a metal, Y usually ends among several cations, of which M is only one and needn't be the nearest, so a film's different bonds can give much the same products. In a silicate X may have no second Si, so that the reaction there cuts no bridge between two Si. These reactions missed our thin check against measurements: the lowest energies of reaction were about 1.1 eV (530%) too low, the measured ones lay between our lowest and typical ones, and one of three orders was wrong. In small molecules all four functionals put such tops about 0.2 eV (15%) under CCSD(T)'s, so their agreement doesn't bound the error. A typical value is also unsure by about 0.2 eV (11 to 27%), from the choice of bonds. In films with a metal, a harder search moved values by up to 0.4 eV (about half their size), and a large molecule's typical ones by far more."], "members": [{"member": "Si–O", "r²SCAN+rVV10": -0.41, "r²SCAN": -0.07, "rev-vdW-DF2": -0.4, "PBE0-D3(BJ)": -0.32}, {"member": "Zn–O", "r²SCAN+rVV10": -1.7, "r²SCAN": -1.38, "rev-vdW-DF2": -1.6, "PBE0-D3(BJ)": -1.64}], "agreement": {"margin": 0.1, "all methods": {"on_each_member's_sign": {"agree": 1, "disagree": 0, "too_close_to_tell": 1}, "on_each_pair's_order": {"agree": 1, "disagree": 0}}, "r²SCAN against r²SCAN+rVV10": {"on_each_member's_sign": {"agree": 1, "disagree": 0, "too_close_to_tell": 1}, "on_each_pair's_order": {"agree": 1, "disagree": 0}, "mean_difference": 0.33, "mean_absolute_difference_as_percent_of_the_mean_size": 31.3, "mean_absolute_difference_in_changes_between_members_as_percent_of_their_mean_size": 1.6}, "rev-vdW-DF2 against r²SCAN+rVV10": {"on_each_member's_sign": {"agree": 2, "disagree": 0}, "on_each_pair's_order": {"agree": 1, "disagree": 0}, "mean_difference": 0.055, "mean_absolute_difference_as_percent_of_the_mean_size": 5.2, "mean_absolute_difference_in_changes_between_members_as_percent_of_their_mean_size": 7.0}, "PBE0-D3(BJ) against r²SCAN+rVV10": {"on_each_member's_sign": {"agree": 2, "disagree": 0}, "on_each_pair's_order": {"agree": 1, "disagree": 0}, "mean_difference": 0.075, "mean_absolute_difference_as_percent_of_the_mean_size": 7.1, "mean_absolute_difference_in_changes_between_members_as_percent_of_their_mean_size": 2.3}}}, {"quantity": "a typical top over the free gas, in eV", "methods_and_checks": ["Plane-wave PAW DFT in VASP 6.6.1, at Γ, in periodic amorphous cells with no surface, which a learned potential quenched or annealed and DFT relaxed. The learned potential PET-MAD searched the bonds, and r²SCAN+rVV10 repeated a few. The other methods are single points at its structures. A molecule H–Y splits across a bond M–X, to give M–Y and X–H. It reacts, with no second one to help it, and energies have no zero-point term. A top is a path's highest saddle, and its barrier counts from the lowest minimum found before it, inside the film. A lowest value is among the few bonds that DFT repeated, and a typical one is a mean over about three near the potential's median. Energies over the free gas include the strain of making room in a cell of fixed volume, which a surface would spare, and which can outweigh the bonds' own energies in a dense film or for a large molecule. At a metal, Y usually ends among several cations, of which M is only one and needn't be the nearest, so a film's different bonds can give much the same products. In a silicate X may have no second Si, so that the reaction there cuts no bridge between two Si. These reactions missed our thin check against measurements: the lowest energies of reaction were about 1.1 eV (530%) too low, the measured ones lay between our lowest and typical ones, and one of three orders was wrong. In small molecules all four functionals put such tops about 0.2 eV (15%) under CCSD(T)'s, so their agreement doesn't bound the error. A typical value is also unsure by about 0.2 eV (11 to 27%), from the choice of bonds. In films with a metal, a harder search moved values by up to 0.4 eV (about half their size), and a large molecule's typical ones by far more."], "members": [{"member": "Si–O", "note": "It's over 3 bonds. M and X stay bonded at 2 of them. A doubt at one of them: The path's stretches weren't all joined by saddles' own descents, so it may have a further hump.", "r²SCAN+rVV10": 1.96, "r²SCAN": 2.29, "rev-vdW-DF2": 2.05, "PBE0-D3(BJ)": 2.0}, {"member": "Zn–O", "note": "It's over 3 bonds. M and X stay bonded at 2 of them.", "r²SCAN+rVV10": 1.91, "r²SCAN": 2.26, "rev-vdW-DF2": 2.04, "PBE0-D3(BJ)": 2.03}], "agreement": {"margin": 0.1, "all methods": {"on_each_member's_sign": {"agree": 2, "disagree": 0}, "on_each_pair's_order": {"agree": 0, "disagree": 0, "too_close_to_tell": 1}}, "r²SCAN against r²SCAN+rVV10": {"on_each_member's_sign": {"agree": 2, "disagree": 0}, "on_each_pair's_order": {"agree": 0, "disagree": 0, "too_close_to_tell": 1}, "mean_difference": 0.34, "mean_absolute_difference_as_percent_of_the_mean_size": 17.6, "mean_absolute_difference_in_changes_between_members_as_percent_of_their_mean_size": null}, "rev-vdW-DF2 against r²SCAN+rVV10": {"on_each_member's_sign": {"agree": 2, "disagree": 0}, "on_each_pair's_order": {"agree": 0, "disagree": 0, "too_close_to_tell": 1}, "mean_difference": 0.11, "mean_absolute_difference_as_percent_of_the_mean_size": 5.7, "mean_absolute_difference_in_changes_between_members_as_percent_of_their_mean_size": null}, "PBE0-D3(BJ) against r²SCAN+rVV10": {"on_each_member's_sign": {"agree": 2, "disagree": 0}, "on_each_pair's_order": {"agree": 0, "disagree": 0, "too_close_to_tell": 1}, "mean_difference": 0.08, "mean_absolute_difference_as_percent_of_the_mean_size": 4.1, "mean_absolute_difference_in_changes_between_members_as_percent_of_their_mean_size": null}}}, {"quantity": "a typical energy of reaction, in eV", "methods_and_checks": ["Plane-wave PAW DFT in VASP 6.6.1, at Γ, in periodic amorphous cells with no surface, which a learned potential quenched or annealed and DFT relaxed. The learned potential PET-MAD searched the bonds, and r²SCAN+rVV10 repeated a few. The other methods are single points at its structures. A molecule H–Y splits across a bond M–X, to give M–Y and X–H. It reacts, with no second one to help it, and energies have no zero-point term. A top is a path's highest saddle, and its barrier counts from the lowest minimum found before it, inside the film. A lowest value is among the few bonds that DFT repeated, and a typical one is a mean over about three near the potential's median. Energies over the free gas include the strain of making room in a cell of fixed volume, which a surface would spare, and which can outweigh the bonds' own energies in a dense film or for a large molecule. At a metal, Y usually ends among several cations, of which M is only one and needn't be the nearest, so a film's different bonds can give much the same products. In a silicate X may have no second Si, so that the reaction there cuts no bridge between two Si. These reactions missed our thin check against measurements: the lowest energies of reaction were about 1.1 eV (530%) too low, the measured ones lay between our lowest and typical ones, and one of three orders was wrong. In small molecules all four functionals put such tops about 0.2 eV (15%) under CCSD(T)'s, so their agreement doesn't bound the error. A typical value is also unsure by about 0.2 eV (11 to 27%), from the choice of bonds. In films with a metal, a harder search moved values by up to 0.4 eV (about half their size), and a large molecule's typical ones by far more."], "members": [{"member": "Si–O", "note": "It's over 3 bonds. M and X stay bonded at 2 of them.", "r²SCAN+rVV10": 1.28, "r²SCAN": 1.62, "rev-vdW-DF2": 1.25, "PBE0-D3(BJ)": 1.36}, {"member": "Zn–O", "note": "It's over 3 bonds. M and X stay bonded at 2 of them.", "r²SCAN+rVV10": 1.32, "r²SCAN": 1.68, "rev-vdW-DF2": 1.47, "PBE0-D3(BJ)": 1.45}], "agreement": {"margin": 0.1, "all methods": {"on_each_member's_sign": {"agree": 2, "disagree": 0}, "on_each_pair's_order": {"agree": 0, "disagree": 0, "too_close_to_tell": 1}}, "r²SCAN against r²SCAN+rVV10": {"on_each_member's_sign": {"agree": 2, "disagree": 0}, "on_each_pair's_order": {"agree": 0, "disagree": 0, "too_close_to_tell": 1}, "mean_difference": 0.35, "mean_absolute_difference_as_percent_of_the_mean_size": 26.9, "mean_absolute_difference_in_changes_between_members_as_percent_of_their_mean_size": null}, "rev-vdW-DF2 against r²SCAN+rVV10": {"on_each_member's_sign": {"agree": 2, "disagree": 0}, "on_each_pair's_order": {"agree": 0, "disagree": 0, "too_close_to_tell": 1}, "mean_difference": 0.06, "mean_absolute_difference_as_percent_of_the_mean_size": 6.9, "mean_absolute_difference_in_changes_between_members_as_percent_of_their_mean_size": null}, "PBE0-D3(BJ) against r²SCAN+rVV10": {"on_each_member's_sign": {"agree": 2, "disagree": 0}, "on_each_pair's_order": {"agree": 0, "disagree": 0, "too_close_to_tell": 1}, "mean_difference": 0.105, "mean_absolute_difference_as_percent_of_the_mean_size": 8.1, "mean_absolute_difference_in_changes_between_members_as_percent_of_their_mean_size": null}}}]}